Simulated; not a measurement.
{"formula": "SrPtGeO6", "space_group": "P-31c", "property": "electric field gradients and quadrupole couplings", "method": {"name": "r²SCAN", "program": "dft", "known_error": "In our tests on 74 crystals, none a known magnet or with a U, 83 quadrupole couplings lay typically 10% from the measured ones, but small ones can be far off, and in four salts with nearly degenerate d orbitals Fe's Mössbauer splittings were mostly 1.6 to 3 times too large."}, "notes": ["The gradients are for atoms at rest. Vzz is the tensor's principal value of largest size. A coupling is the size of eQVzz/h, for the isotope's tabulated quadrupole moment Q (Stone, IAEA, INDC(NDS)-0833, 2021).", "Spin–orbit coupling is left out, which can move the gradients at and beside Pt. In our tests it moved some heavy elements' by next to nothing, and Bi's in Bi₂Se₃ by over half.", "The gradients are those of the magnetic state, whose order, uneven filling of the orbitals or slight distortion can give a site a gradient or an asymmetry that the structure's symmetry forbids. Where it makes a site's atoms differ, the largest is given. An NQR line leaves out the hyperfine field of that order, which would split it.", "The remaining notes are on the crystal's structure and ground state.", "With spin–orbit coupling a gap in r²SCAN is usually too narrow, so it needn't be nearer the real one than the gap without.", "The magnetic orders were compared without spin–orbit coupling, which is strong on Pt, and can change which is lowest.", "r²SCAN can choose the wrong magnetic order, or give one to a crystal that really has none."], "caution": "The crystal's structure or ground state is in some doubt; see the notes after the results.", "values": {"sites": {"Sr": {"Vzz_1e21_V_per_m2": -7.41, "asymmetry": 0.0, "isotope": "87Sr", "quadrupole_coupling_size_MHz": 54.6, "highest_NQR_line_MHz": 9.1}, "Pt": {"Vzz_1e21_V_per_m2": null}, "Ge": {"Vzz_1e21_V_per_m2": 2.34, "asymmetry": 0.0, "isotope": "73Ge", "quadrupole_coupling_size_MHz": 11.1, "highest_NQR_line_MHz": 1.85}, "O": {"Vzz_1e21_V_per_m2": 8.89, "asymmetry": 0.34, "Vzz_axis": "at 63° to its shortest bond (to Ge)", "isotope": "17O", "quadrupole_coupling_size_MHz": 5.5, "highest_NQR_line_MHz": 1.62}}}, "structure": {"cell": {"a": 5.089, "c": 10.868}, "sites": [["Sr", "2b", 0, 0, 0], ["Pt", "2c", "1/3", "2/3", 0.25], ["Ge", "2d", "2/3", "1/3", 0.25], ["O", "12i", 0.0082, 0.3753, 0.6532]], "relaxed_in": "r²SCAN", "starting_structure": "a calculated one from the Alexandria database"}, "ground_state": {"method": "r²SCAN", "program": "dft", "energy_above_hull_meV_per_atom": 89, "magnetic_order": "antiferromagnetic"}, "notes_on_the_results": {"notes": ["In 10²¹ V/m², Vzz comes out as −2.48 (asymmetry 0.00) at Pt. That isn't given as a value, since it's what is left of large parts that cancel, on which our codes have disagreed.", "By Löwdin's projections, O's p orbital along the axis of Vzz holds 1.50 electrons, and the two across it 1.69 each on average. These counts move charge from anions to cations, so they compare only between sites with like neighbours, and to about 0.03 electron. In our tests an imbalance of under 0.2 electron followed the gradient poorly.", "The remaining notes are on the crystal's structure and ground state.", "Without a U, the gap in r²SCAN of a compound with moments on an open d shell can be several times too narrow.", "By the formula's charges, its Pt has four 5d electrons, and in an octahedron spin–orbit coupling usually leaves such an ion with no moment (J = 0). So the real crystal may well have no moments on Pt, and no order of them. In our tests K₂OsBr₆ and Ba₂YIrO₆ kept their moments even with the coupling, though both are really non-magnetic (Warzanowski et al., doi:10.1103/PhysRevB.108.125120, 2023; and Hammerath et al., arXiv:1707.06027, 2017)."]}, "run_times": {"this_property": ["r²SCAN single point with electric field gradients (18 atoms, 256 k-points, spin-polarised): 28 s on 16 vCPUs (AMD EPYC).", "r²SCAN single point (18 atoms, 256 k-points, spin-polarised): 34 s on 16 vCPUs (AMD EPYC).", "Together these used 17 vCPU-minutes."]}}